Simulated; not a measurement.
{"formula": "SrAs", "space_group": "P-62m", "property": "point defect", "of": {"defect": "Se on As's site", "site": ["As", "4h", "1/3", "2/3", 0.2076]}, "method": {"name": "HSE06 supercell at one k-point, with the atoms held where r²SCAN+rVV10 left them after a search in PBEsol, and corrected for its size", "program": "VASP 6.6.1, with our DFT code for the band gap and the permittivities, and pydefect 0.10.1 for the correction", "known_error": "Twenty donors' levels were 0.13 eV from measured ones on average, but the eight deeper than 0.1 eV were 0.3 off and the worst 1.2; it binds localised holes less deeply than our study in r²SCAN, by up to 2 eV in the widest gaps."}, "notes": ["Charges from +1 to −1 were calculated, in a supercell of 48 atoms whose images lie 10.3 Å apart. There, at one mean-value k-point, away from Γ, VASP relaxed eleven defect structures with PBEsol, and then, with r²SCAN+rVV10, the best at each charge that the defect held. A relaxation stops, often at its first step in the second functional, once it is predicted to gain under 4 meV more in the first or 8 meV in the second, and that gain is counted. One that runs out of steps may have up to 50 meV left. The size correction (after Kumagai and Oba) uses a static permittivity of 9.4 to 15.6 by axis. Of two sites it is on the one that is lowest at a charge of +1, by 0.07 eV in PBEsol. Its other charges were started only there, and on another site its levels may differ.", "Only the nearest neighbours are listed, so longer bonds may be left out."], "caution": "The crystal's structure or ground state is in some doubt; see the notes after the results.", "structure": {"cell": {"a": 8.268, "c": 6.188}, "sites": [["Sr", "3f", 0.3116, 0, 0], ["Sr", "3g", 0.646, 0, 0.5], ["As", "2e", 0, 0, 0.298], ["As", "4h", "1/3", "2/3", 0.2076]], "relaxed_in": "r²SCAN+rVV10", "starting_structure": "a calculated one from the Materials Project"}, "values": {"host_band_gap_eV": 0.65, "stable_charges": [0, -1], "further_charges_may_be_stable": true, "transition_levels": [{"charges": "0/-1", "above_valence_band_eV": 0.25, "below_conduction_band_eV": 0.41}]}, "ground_state": {"method": "r²SCAN+rVV10", "program": "our DFT code", "energy_above_hull_meV_per_atom": 0, "magnetic_order": "none"}, "notes_on_the_results": {"notes": ["VASP then ran HSE06 on four of the defect's structures and on the perfect cell, with the atoms held. Those are the states that were stable in r²SCAN or might become so, and the hybrid hasn't tested any other charge. The valence-band top is the perfect cell's highest level, moved by r²SCAN's step from its k-point to the true top, and the gap of 0.7 eV is HSE06's by our DFT code.", "As the Fermi level rises through the gap, the defect's charge goes from 0 to −1. (0/−1) lies 0.25 eV above the valence-band top and 0.41 eV below the conduction-band bottom. No positive state was found to be stable in the gap (but no starting structure put a second hole into the first one's distortion).", "Counting from the valence-band top, the study from r²SCAN+rVV10's energies, in the same gap, has (0/−1) at 0.23 eV. That study's energy at a charge of 0 isn't plain r²SCAN's, whose self-interaction tends to spread a carrier. The trapped hole's energy is taken from its orbital, as calculated in the same structure without that carrier.", "At a charge of 0, with one unpaired electron and 56% of the atoms' spin on one As, it has 2 As at 3.08 to 3.49 Å and 6 Sr at 3.11 to 3.17 Å, where As had 2 As at 2.57 to 3.62 Å and 6 Sr at 3.13 to 3.23 Å. At a charge of −1, it has 6 Sr at 3.08 to 3.12 Å and 2 As at 3.27 Å, where As had 1 As at 2.57 Å and 6 Sr at 3.13 to 3.23 Å, and lies 0.3 Å off the site.", "The remaining notes are on the crystal's structure and ground state.", "In r²SCAN+rVV10, a gap as narrow as this crystal's is often half the real one, or less."]}, "run_times": {"this_property": ["Our DFT code, r²SCAN single point, 2 runs (12 atoms): 14 s (36 k-points) and 22 s (150 k-points) on 4 vCPUs (AMD EPYC).", "Our DFT code, r²SCAN single point with band energies (12 atoms, 80 k-points, bands at 64 k-points): 15 s on 16 vCPUs (AMD EPYC).", "Our DFT code, r²SCAN single point with band energies, 3 runs (12 atoms, 80 k-points): from 16 s (bands at 6 k-points) to 21 s (bands at 12 k-points) on 4 vCPUs (AMD EPYC), summing to 54 s.", "Our DFT code, HSE06 single point with band energies (12 atoms, 80 k-points, bands at 1 k-point): 72 s on 16 vCPUs (AMD EPYC).", "Our DFT code, r²SCAN DFPT Γ-point phonons, permittivity and Born charges with their ground state (12 atoms, 80 k-points, 252-point k-mesh for the density and further k-points of its own for the field's response): 2.8 min on 16 vCPUs (AMD EPYC).", "pydefect, finite-size charge corrections, 25 runs: 2 to 4 s each on 4 vCPUs, summing to 65 s.", "Its runs, timed or not, include those on the perfect crystal, and the semilocal search for the defect's structures."]}}